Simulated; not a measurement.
{"formula": "ScSI", "space_group": "Pmmn", "property": "the gap, split-off energies, and Rashba and valley splittings of an insulator", "method": {"name": "a study of the band edges with spin–orbit coupling, starting from the crystal as relaxed in r²SCAN+rVV10", "program": "dft", "settings": {"functional": "r2SCAN"}, "run_in": "r²SCAN with spin–orbit coupling", "as_run": ["The DFT code calculated the crystal again in r²SCAN with spin–orbit coupling, self-consistently and with no atom moved."], "in_general": "The DFT code finds the band edges self-consistently with spin–orbit coupling, on the ground state's structure. A Rashba or other linear coefficient is half the slope at which the spins' branches part, from where time reversal joins them. In r²SCAN, split-off energies lie typically 5% under the measurements in Carrier and Wei (arXiv:cond-mat/0403409). One giant Rashba splitting matches Sakano's photoemission (arXiv:1205.3005). The gaps are too narrow. The DFT code gives the levels and spins. Our own scripts take their differences and slopes, and take the crystal field out of a split-off energy by Hopfield's model."}, "notes": ["The DFT code calculated the crystal again in r²SCAN with spin–orbit coupling, self-consistently and with no atom moved.", "The crystal has an inversion, which with time reversal keeps every level twofold, so no band's spins are split."], "caution": "Some of these results are doubtful; see the notes after them.", "structure": {"origin_choice": 2, "cell": {"a": 3.901, "b": 5.07, "c": 8.939}, "sites": [["Sc", "2a", 0.25, 0.25, 0.1122], ["S", "2b", 0.25, 0.75, 0.0767], ["I", "2b", 0.25, 0.75, 0.6512]], "relaxed_in": "r²SCAN+rVV10", "starting_structure": "a calculated one, made by putting other elements into a structure from the Materials Project or the Crystallography Open Database and relaxing it with the learned potential PET-OMat"}, "values": {"band_gap_with_spin–orbit_coupling_in_r²SCAN_in_eV": 1.85, "split-off_energy_of_the_valence_edge_in_r²SCAN_in_eV": null, "spin_splitting_at_the_valence_edge_in_r²SCAN_in_meV": 0, "linear_coefficient_of_the_valence_edge's_spin_splitting_in_r²SCAN_in_eV_Å": 0, "share_of_Rashba's_pattern_in_the_valence_edge's_spins_in_r²SCAN_in_%": 0, "share_of_the_valence_edge's_spins_on_one_axis_in_r²SCAN_in_%": null, "overall_share_of_the_valence_edge's_spins_on_one_axis_in_r²SCAN_in_%": null, "split-off_energy_of_the_conduction_edge_in_r²SCAN_in_eV": null, "spin_splitting_at_the_conduction_edge_in_r²SCAN_in_meV": 0, "linear_coefficient_of_the_conduction_edge's_spin_splitting_in_r²SCAN_in_eV_Å": 0, "share_of_Rashba's_pattern_in_the_conduction_edge's_spins_in_r²SCAN_in_%": 0, "share_of_the_conduction_edge's_spins_on_one_axis_in_r²SCAN_in_%": null, "overall_share_of_the_conduction_edge's_spins_on_one_axis_in_r²SCAN_in_%": null, "valley_splitting_of_the_valence_edge_in_r²SCAN_in_meV": 0}, "notes_on_the_results": {"notes": ["Band gap with the coupling: 1.85 eV, indirect, from Γ to a point near k = (0.21, 0, 0.5), against 2.00 eV without it. At the valence edge's k-point the direct gap is only 54 meV wider. Here k is in the reciprocal axes of the conventional cell.", "Without the coupling, the valence edge at Γ has three levels within 366 meV. With it, the second pair of levels there lies 300 meV lower than the first, and the third 837 meV lower. The closest fit to one threefold level has a split-off energy of 633 meV. That doesn't count as a value, since levels so far apart may be unrelated, and fit by chance.", "Without the coupling, the conduction edge isn't a threefold level that lies clear of the other bands, so it gets no split-off energy."]}, "run_times": {"this_calculation": ["r²SCAN single point, 2 runs (6 atoms): 3 s (60 k-points) and 10 s (210 k-points) on 4 vCPUs.", "r²SCAN single point with band energies (6 atoms, 60 k-points, bands at 85 k-points): 4 s on 16 vCPUs (AMD EPYC).", "r²SCAN single point with band energies, 2 runs (6 atoms, 60 k-points): 5 s (bands at 27 k-points) and 7 s (bands at 55 k-points) on 4 vCPUs (Intel Xeon 6975P-C).", "r²SCAN+SOC single point with band energies (6 atoms, 60 k-points, with a search for the band edges over many further k-points): 5 s on 16 vCPUs (AMD EPYC).", "Together these used 4.1 vCPU-minutes."]}}